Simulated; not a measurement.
{"formula": "Ba4MgSi2N6", "space_group": "Fddd", "property": "point defect", "of": {"defect": "Al on Si's site"}, "method": {"name": "HSE06 supercell at one k-point, with the atoms held where r²SCAN left them after a search in PBEsol, and corrected for its size", "program": "VASP 6.6.1, with our DFT code for the band gap and the permittivities, and pydefect 0.10.1 for the correction", "known_error": "Only two deep acceptors' levels were checked, which were 0.06 and 0.13 eV deeper than measured; it binds localised holes less deeply than our study in r²SCAN, by up to 2 eV in the widest gaps."}, "notes": ["Charges from +1 to −1 were calculated, in a supercell of 78 atoms whose images lie 11.4 Å apart. There, at one mean-value k-point, away from Γ, VASP relaxed nine defect structures with PBEsol, and then, with r²SCAN, the best at each charge that the defect held. A relaxation stops, often at its first step in the second functional, once it is predicted to gain under 4 meV more in the first or 8 meV in the second, and that gain is counted. One that runs out of steps may have up to 50 meV left. The size correction (after Kumagai and Oba) uses a static permittivity of 19 to 26 by axis.", "Only the nearest neighbours are listed, so longer bonds may be left out.", "The remaining notes are on the crystal's structure and ground state.", "The gap in r²SCAN is typically 20 to 30% too narrow, by our tests."], "caution": "Some of these results are doubtful; see the notes after them.", "structure": {"origin_choice": 2, "cell": {"a": 7.89, "b": 11.363, "c": 20.414}, "sites": [["Ba", "16g", 0.125, 0.125, 0.2938], ["Ba", "16g", 0.125, 0.125, 0.4749], ["Mg", "8a", 0.125, 0.125, 0.125], ["Si", "16e", 0.4671, 0.125, 0.125], ["N", "16f", 0.125, 0.5099, 0.125], ["N", "32h", 0.0855, 0.3705, 0.4431]], "relaxed_in": "r²SCAN", "starting_structure": "a calculated one from the Materials Project"}, "values": {"host_band_gap_eV": 2.56, "stable_charges": [0, -1], "further_charges_may_be_stable": true, "transition_levels": [{"charges": "0/-1", "above_valence_band_eV": 0.49, "below_conduction_band_eV": 2.07}]}, "ground_state": {"method": "r²SCAN", "program": "our DFT code", "energy_above_hull_meV_per_atom": 0, "magnetic_order": "none"}, "notes_on_the_results": {"notes": ["VASP then ran HSE06 on four of the defect's structures and on the perfect cell, with the atoms held. Those are the states that were stable in r²SCAN or might become so, and the hybrid hasn't tested any other charge. The valence-band top is the perfect cell's highest level, moved by r²SCAN's step from its k-point to the true top, and the gap of 2.6 eV is HSE06's by our DFT code.", "As the Fermi level rises through the gap, the defect's charge goes from 0 to −1. (0/−1) lies 0.49 eV above the valence-band top and 2.07 eV below the conduction-band bottom. No positive state was found to be stable in the gap (but no starting structure put a second hole into the first one's distortion).", "Counting from the valence-band top, the study from r²SCAN's energies, in the same gap, has (0/−1) at 0.60 eV. That study's energy at a charge of 0 isn't plain r²SCAN's, whose self-interaction tends to spread a carrier. The trapped hole's energy is taken from its orbital, as calculated in the same structure without that carrier.", "At a charge of −1, it has 4 N at 1.85 to 1.93 Å, where Si had 4 N at 1.74 to 1.81 Å. At a charge of 0, with one unpaired electron and 86% of the atoms' spin on two N, it has 4 N at 1.85 to 1.89 Å, where Si had 4 N at 1.74 to 1.81 Å.", "With self-interaction taken out, the study in r²SCAN traps a hole 0.60 eV from the valence-band top, at a charge of 0. Methods can differ by half an eV or more on such a carrier, even on one structure.", "HSE06 often makes so wide a gap too narrow, by a few tenths of an eV or, in the widest, by over 2 eV, so levels may lie further from one edge or both than is given, and one just inside the true gap may be missed."]}, "run_times": {"this_property": ["Our DFT code, r²SCAN single point (26 atoms, 24 k-points): 19 s on 4 vCPUs (AMD EPYC).", "Our DFT code, HSE06 single point with band energies (26 atoms, 24 k-points, bands at 3 k-points): 3.1 min on 16 vCPUs (AMD EPYC).", "Our DFT code, r²SCAN single point with band energies (26 atoms, 63 k-points, bands at 4 k-points): 8 s on 16 vCPUs (AMD EPYC).", "Our DFT code, r²SCAN DFPT Γ-point phonons, permittivity and Born charges with their ground state (26 atoms, 45 k-points, further k-points of its own for the field's response): 74 s on 16 vCPUs (AMD EPYC).", "pydefect, finite-size charge corrections, 16 runs: 2 to 5 s each on 4 vCPUs (AMD EPYC), summing to 45 s.", "Its runs, timed or not, include those on the perfect crystal, and the semilocal search for the defect's structures."]}}